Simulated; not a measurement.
{"formula": "Rh2VO6", "space_group": "P321", "property": "plasma frequency and Fermi velocity", "method": {"name": "r²SCAN", "program": "The DFT code and BoltzTraP2 26.3.1", "known_error": "In our tests on 28 metals, its plasma frequencies missed the measured ones by 13% in the median and were mostly too high, most of all in the magnets Fe and FeSn, at 1.7 and 2.6 times the measured."}, "notes": ["BoltzTraP2 interpolated the bands from 704 irreducible k-points. The sums over the Fermi surface are at 300 K, without spin–orbit coupling. The plasma frequency is Drude's, unscreened. All electrons are taken to have one mean free path λ, which isn't calculated. Correlations that make electrons heavier are left out.", "These are the figures of the magnetic order that is given, and can change much with that order.", "The remaining notes are on the crystal's structure and ground state.", "Without a U, r²SCAN can turn an insulating oxide or halide with moments into a metal.", "r²SCAN can give a metal moments that are too large, or that the real one lacks, and can choose the wrong order."], "values": {"plasma_frequency_eV": 0.98, "rms_fermi_velocity_1e5_m_per_s": 0.97, "resistivity_times_mean_free_path_1e-16_ohm_m2": 53.4, "lowest_plasma_frequency_eV": 0.86, "highest_plasma_frequency_eV": 1.19, "resistivity_times_mean_free_path_along_best_axis_1e-16_ohm_m2": 38.0, "resistivity_times_mean_free_path_along_worst_axis_1e-16_ohm_m2": 67.0, "spin_polarisation_of_current_percent": -100}, "structure": {"cell": {"a": 8.446, "c": 4.373}, "sites": [["Rh", "3e", 0.3469, 0, 0], ["Rh", "3f", 0.678, 0, 0.5], ["V", "1a", 0, 0, 0], ["V", "2d", "1/3", "2/3", 0.5031], ["O", "6g", 0.1009, 0.2134, 0.2348], ["O", "6g", 0.1212, 0.5731, 0.2505], ["O", "6g", 0.2183, 0.4553, 0.7309]], "relaxed_in": "r²SCAN", "starting_structure": "a calculated one from the Alexandria database"}, "ground_state": {"method": "r²SCAN", "program": "dft", "energy_above_hull_meV_per_atom": 44, "magnetic_order": "ferrimagnetic"}, "notes_on_the_results": {"notes": ["The plasma frequency is 0.86 eV in the ab plane and 1.19 along c, with a root mean square of 0.98.", "The resistivity times λ is 67.0 × 10⁻¹⁶ Ω m² in the ab plane and 38.0 along c, with a harmonic mean of 53.4.", "The mean plasma frequency is 0.05 eV for the majority spin and 0.98 eV for the minority spin, which add in squares. In these sums the two spins have 0.00 and 0.39 states per eV and atom. With one relaxation time, the current's spin polarisation is 100%, in favour of the minority spin.", "The remaining notes are on the crystal's structure and ground state.", "The ground state's Fermi level lies about 0.3 eV below a gap of about 0.5 eV, with 3 holes between them for every 27 atoms."]}, "run_times": {"this_property": ["r²SCAN single point with band energies, 8 runs (27 atoms, 360 k-points, spin-polarised): from 47 s (bands at 44 k-points) to 4.9 min (bands at 320 k-points) on 16 vCPUs, summing to 27 min.", "BoltzTraP2, band interpolation and Boltzmann transport, 4 runs (27 atoms, 15 bands): from 5 s (44 irreducible k-points) to 7 s (704 irreducible k-points) on 4 vCPUs, summing to 25 s.", "Together these used 7.2 vCPU-hours."]}}